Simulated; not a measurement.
{"material": "amorphous SiO₂/largely crystalline HfO₂ with an oxide layer of 75% Zr and 25% Sn", "family": "dipole layers between amorphous silica and largely crystalline hafnia", "design": {"dopant": "Zr", "codopant": "Sn", "share": 25}, "added_cations_1e14_per_cm2": {"Sn": 1.81, "Zr": 5.44}, "method": "Learned potentials made this structure. NEP89 quenched the two films, and PET-MAD relaxed them, and then, with every mass set to 25 u, melted the middle of the stack at 5000 K, held it at 3200 K for 4.5 ps, cooled it to 1400 K in 9 ps and then to 100 K, and relaxed it. r²SCAN at 500 eV (PAW, Γ point, dipole correction) then relaxed it for up to 12 steps, towards 0.12 eV/Å. Atoms tagged 0 stayed where the potentials put them, and those tagged 2 moved as one body. The undoped stacks' and crystalline oxides' values were calculated beforehand in the DFT code, with the same PAW files. A threshold shift is the vacuum step of a blank, which is the same stack with a layer of HfO₂, less this stack's.", "check_against_measurements": "This method missed its check: for six elements, differences between mean shifts were 0.32 V off, where 0.25 was allowed and predicting no change gives 0.44. That supports a large change's direction, and not its size. The other quantities are unchecked. No measured shift was compared for Sn. No measured shift was compared for Zr.", "limits": "There is no silicon channel, gate metal or fixed charge, and the layer was put at the interface by hand. The potentials have no explicit long-range electrostatics. PET-MAD's energies favour large dipoles more than r²SCAN's do, so it probably exaggerates differences between layers. The slab's free faces can set its gap. The melt's height is fixed by an assumed volume for each oxide, which the added thickness mostly repeats.", "note": "This is one small glass. Its step scatters from glass to glass by 0.6 to 1.2 V, depending on the layer, so only the mean of many is a prediction. A state's shares are as the DFT code divides it among the atoms, and another division would give other shares.", "zero_of_the_shifts": "The blank only adds HfO₂ to HfO₂, which should shift nothing, yet its vacuum step lies 0.26 ± 0.05 V from that of the stack with no layer, for an unknown cause. So the zero of these shifts is unsure by about that much, and those from the blank were mostly more negative than the measured ones. This layer's mean shift is negative from the blank and positive from the stack with no layer, so the calculation doesn't show which way it moves a threshold.", "threshold_shift_of_all_cells_V": {"mean": -0.15, "standard_error": 0.069, "cells": 124, "mean_from_the_stack_with_no_layer": 0.107}, "r2SCAN": {"vacuum_step_hafnia_less_silica_eV": -0.635, "slab_gap_eV": 1.582, "highest_filled_state_shares": {"O": 0.95, "Si": 0.0, "Hf": 0.05, "Zr": 0.0, "Sn": 0.0}, "lowest_empty_state_shares": {"O": 0.52, "Si": 0.02, "Hf": 0.0, "Zr": 0.02, "Sn": 0.43}, "threshold_shift_V": -0.371, "largest_force_left_eV_per_angstrom": 1.125, "dopants": {"Sn": {"effective_coordination_number": 4.57, "oxygen_bond_angstrom": 2.012, "share_of_its_oxygens_on_Si": 0.62, "share_of_its_oxygens_on_Hf": 0.12}, "Zr": {"effective_coordination_number": 4.79, "oxygen_bond_angstrom": 2.076, "share_of_its_oxygens_on_Si": 0.41, "share_of_its_oxygens_on_Hf": 0.52}}, "Si_O_Si_bridges": 40, "oxygens_on_one_Si": 16, "O_O_bonds": 0}, "structure_from_the_learned_potentials": {"cell_angstrom": [10.5, 10.5, 29.0], "elements": "O Si O Si O O O O O O Si O Si O O O O Si O Si O O O Si O O Si O O O O Si Si Si O O Si O Si O O O O O O O Si Si Si O Si O Si Si O Si O O O O Si O Si Si O O O O O O Si O O Hf O O Hf Hf Hf Hf O Hf O O Hf O Hf Hf Hf Hf O Hf O O O Hf O O Hf Hf O O O O O O O O O O O Hf Hf O O O O O Hf O Hf Hf O Hf Hf O O O Hf O O O O O O O Hf O O O O O O O O O Zr O Zr O Zr O O Sn O O O O Sn Zr O O O O O Zr O Zr", "tags": "011100111010010010100100011001100000111000110001110100000111101111111011211212222112122221111221122112222122121211212221211211122221121111121211111111111111111111111111", "positions_angstrom": [[3.092, 1.121, 7.545], [9.798, 7.9, 11.839], [5.295, 5.988, 9.748], [6.323, 0.056, 10.374], [2.183, 6.984, 5.753], [3.866, 6.94, 7.794], [1.428, 2.145, 9.632], [9.878, 7.824, 10.193], [5.579, 3.126, 13.918], [9.058, 6.115, 8.463], [3.348, 10.419, 10.694], [5.565, 9.463, 7.386], [1.804, 0.98, 8.51], [1.495, 10.486, 14.227], [3.583, 2.873, 5.731], [0.832, 9.074, 6.392], [8.918, 3.227, 10.594], [8.568, 6.41, 6.952], [2.213, 10.236, 9.51], [7.041, 9.083, 7.948], [3.903, 4.361, 8.028], [0.315, 5.437, 10.334], [1.005, 6.893, 8.065], [4.42, 4.039, 6.513], [9.868, 6.897, 6.063], [6.554, 5.764, 14.15], [5.314, 4.719, 13.729], [9.535, 0.22, 5.384], [8.294, 2.97, 8.013], [9.36, 8.508, 14.986], [4.763, 0.121, 9.922], [8.001, 0.454, 5.917], [0.483, 0.132, 6.119], [3.167, 1.306, 5.94], [6.786, 10.088, 5.179], [8.024, 4.979, 6.33], [6.082, 5.015, 10.785], [7.49, 5.613, 11.285], [0.292, 1.051, 13.836], [7.524, 7.674, 7.194], [7.779, 2.079, 5.738], [0.487, 0.898, 7.565], [6.936, 9.209, 9.576], [1.768, 8.343, 16.524], [7.997, 10.326, 7.446], [5.934, 3.531, 6.72], [3.774, 6.914, 6.15], [7.756, 2.784, 9.584], [1.702, 2.247, 11.264], [8.45, 8.625, 12.453], [7.532, 3.424, 6.662], [8.063, 2.969, 18.086], [3.947, 5.738, 8.901], [5.308, 9.598, 5.789], [4.627, 8.132, 5.438], [0.841, 7.464, 6.541], [4.285, 0.281, 5.372], [7.243, 1.265, 9.828], [6.254, 0.022, 12.008], [9.832, 6.43, 12.516], [8.592, 9.422, 13.915], [4.343, 5.45, 5.686], [10.375, 6.601, 9.252], [7.249, 6.018, 15.629], [1.368, 6.955, 14.449], [6.412, 3.673, 9.92], [1.859, 3.829, 11.644], [2.686, 5.568, 9.785], [7.033, 9.736, 14.306], [1.712, 0.873, 5.307], [1.818, 5.348, 11.088], [5.139, 4.87, 12.094], [3.809, 3.07, 21.815], [2.756, 10.19, 15.844], [5.247, 1.221, 19.989], [9.009, 8.316, 23.769], [1.446, 4.648, 18.36], [10.306, 3.065, 23.397], [2.395, 8.318, 22.296], [5.058, 3.066, 23.399], [6.53, 10.066, 22.007], [6.664, 1.259, 18.485], [5.189, 8.151, 19.511], [9.058, 6.564, 21.811], [9.32, 10.119, 19.702], [9.009, 1.318, 23.769], [10.306, 6.565, 23.397], [10.307, 10.064, 23.398], [7.643, 1.315, 22.294], [1.328, 8.484, 18.557], [2.732, 8.464, 20.179], [4.074, 3.031, 19.7], [1.43, 5.475, 16.504], [9.058, 10.064, 21.812], [3.76, 8.318, 23.773], [6.704, 4.576, 18.465], [3.43, 9.2, 11.756], [3.76, 4.822, 23.773], [2.394, 4.818, 22.298], [3.834, 6.555, 19.552], [8.894, 5.65, 15.578], [0.95, 4.816, 23.819], [3.76, 1.319, 23.772], [9.01, 4.817, 23.77], [1.281, 6.567, 22.008], [0.519, 8.858, 12.248], [9.06, 3.066, 21.811], [6.203, 8.315, 23.817], [0.179, 3.02, 18.033], [6.531, 3.065, 22.008], [7.533, 6.478, 18.496], [5.057, 10.065, 23.398], [1.427, 1.373, 18.403], [7.883, 8.415, 20.096], [6.202, 1.315, 23.82], [6.841, 7.462, 16.243], [1.28, 3.066, 22.01], [1.281, 10.068, 22.009], [7.644, 4.815, 22.294], [10.425, 1.39, 20.001], [2.393, 1.317, 22.298], [9.208, 6.717, 19.644], [1.939, 6.578, 18.832], [7.643, 8.316, 22.294], [4.15, 10.005, 19.636], [10.088, 7.311, 17.842], [2.698, 1.292, 20.114], [3.809, 10.067, 21.814], [5.057, 6.565, 23.397], [6.53, 6.565, 22.007], [3.809, 6.568, 21.813], [2.831, 10.038, 18.111], [7.992, 10.088, 18.126], [0.952, 8.316, 23.821], [5.115, 4.926, 19.685], [7.886, 1.317, 20.139], [9.348, 3.083, 19.667], [2.748, 3.089, 18.221], [7.875, 4.617, 20.189], [0.952, 1.315, 23.821], [5.495, 2.906, 18.193], [6.202, 4.814, 23.819], [5.497, 10.134, 17.987], [10.417, 8.375, 20.096], [4.499, 0.51, 15.144], [10.376, 2.208, 14.935], [9.042, 4.659, 12.011], [8.528, 3.705, 13.642], [10.436, 7.058, 15.828], [1.874, 1.244, 16.484], [6.756, 8.415, 18.13], [3.595, 8.354, 14.514], [0.223, 10.182, 18.224], [2.176, 8.211, 13.059], [2.277, 6.475, 12.075], [2.667, 4.681, 20.184], [4.044, 5.286, 14.551], [6.801, 4.688, 16.447], [5.79, 8.547, 12.924], [8.767, 3.215, 15.528], [0.614, 1.738, 12.365], [4.127, 6.509, 17.493], [7.388, 1.794, 15.651], [3.027, 1.328, 11.482], [9.356, 0.306, 13.647], [3.082, 6.551, 15.769], [10.325, 4.956, 19.617], [6.048, 1.217, 14.288]]}, "structure_after_r2SCAN": {"cell_angstrom": [10.5, 10.5, 29.0], "elements": "O Si O Si O O O O O O Si O Si O O O O Si O Si O O O Si O O Si O O O O Si Si Si O O Si O Si O O O O O O O Si Si Si O Si O Si Si O Si O O O O Si O Si Si O O O O O O Si O O Hf O O Hf Hf Hf Hf O Hf O O Hf O Hf Hf Hf Hf O Hf O O O Hf O O Hf Hf O O O O O O O O O O O Hf Hf O O O O O Hf O Hf Hf O Hf Hf O O O Hf O O O O O O O Hf O O O O O O O O O Zr O Zr O Zr O O Sn O O O O Sn Zr O O O O O Zr O Zr", "tags": "011100111010010010100100011001100000111000110001110100000111101111111011211212222112122221111221122112222122121211212221211211122221121111121211111111111111111111111111", "positions_angstrom": [[3.092, 1.121, 7.545], [9.876, 7.911, 11.781], [5.327, 6.02, 9.688], [6.477, 0.089, 10.3], [2.183, 6.984, 5.753], [3.866, 6.94, 7.794], [1.439, 2.173, 9.608], [9.904, 7.843, 10.152], [5.698, 3.315, 13.956], [9.058, 6.115, 8.463], [3.502, 10.632, 10.624], [5.565, 9.463, 7.386], [1.804, 0.98, 8.51], [1.664, 10.484, 14.09], [3.583, 2.873, 5.731], [0.832, 9.074, 6.392], [8.954, 3.322, 10.645], [8.568, 6.41, 6.952], [2.324, 10.288, 9.549], [7.041, 9.083, 7.948], [3.903, 4.361, 8.028], [0.314, 5.455, 10.301], [1.005, 6.893, 8.065], [4.42, 4.039, 6.513], [9.868, 6.897, 6.063], [6.936, 5.792, 13.787], [5.529, 4.9, 13.601], [9.535, 0.22, 5.384], [8.294, 2.97, 8.013], [9.654, 8.542, 14.814], [4.921, 0.312, 9.893], [8.001, 0.454, 5.917], [0.483, 0.132, 6.119], [3.167, 1.306, 5.94], [6.786, 10.088, 5.179], [8.024, 4.979, 6.33], [6.155, 5.053, 10.68], [7.576, 5.628, 11.175], [0.422, 1.055, 13.755], [7.524, 7.674, 7.194], [7.779, 2.079, 5.738], [0.487, 0.898, 7.565], [6.973, 9.204, 9.572], [2.377, 8.53, 16.175], [7.997, 10.326, 7.446], [5.934, 3.531, 6.72], [3.774, 6.914, 6.15], [7.843, 2.829, 9.586], [1.732, 2.336, 11.219], [8.547, 8.65, 12.385], [7.532, 3.424, 6.662], [8.514, 3.266, 17.681], [3.947, 5.738, 8.901], [5.308, 9.598, 5.789], [4.627, 8.132, 5.438], [0.841, 7.464, 6.541], [4.285, 0.281, 5.372], [7.445, 1.28, 9.871], [6.446, 0.088, 11.946], [9.928, 6.447, 12.511], [8.749, 9.418, 13.821], [4.343, 5.45, 5.686], [10.373, 6.606, 9.226], [7.621, 6.093, 15.266], [1.794, 7.074, 14.274], [6.461, 3.669, 9.88], [1.796, 3.902, 11.692], [2.712, 5.4, 9.765], [7.215, 9.835, 14.286], [1.712, 0.873, 5.307], [1.8, 5.393, 11.038], [5.226, 4.88, 11.997], [4.269, 3.256, 21.42], [3.141, 10.421, 15.567], [5.693, 1.386, 19.553], [9.47, 8.502, 23.374], [1.859, 4.826, 18.07], [10.766, 3.251, 23.002], [2.855, 8.504, 21.901], [5.518, 3.252, 23.004], [6.99, 10.252, 21.612], [7.084, 1.432, 18.01], [5.66, 8.377, 19.178], [9.519, 6.751, 21.416], [9.748, 10.29, 19.298], [9.469, 1.504, 23.374], [10.766, 6.751, 23.002], [10.768, 10.25, 23.003], [8.103, 1.502, 21.898], [1.783, 8.65, 18.208], [3.167, 8.59, 19.763], [4.53, 3.2, 19.344], [1.807, 5.519, 16.148], [9.518, 10.25, 21.417], [4.22, 8.504, 23.378], [7.055, 4.845, 18.127], [3.701, 9.435, 11.766], [4.22, 5.008, 23.378], [2.854, 5.005, 21.902], [4.373, 6.726, 19.24], [9.274, 5.61, 15.209], [1.41, 5.002, 23.424], [4.22, 1.505, 23.377], [9.47, 5.003, 23.375], [1.741, 6.754, 21.613], [0.596, 8.911, 12.148], [9.52, 3.252, 21.416], [6.663, 8.501, 23.422], [0.578, 3.222, 17.621], [6.992, 3.251, 21.613], [8.03, 6.666, 18.057], [5.518, 10.251, 23.003], [1.867, 1.566, 18.059], [8.337, 8.578, 19.678], [6.662, 1.501, 23.425], [7.294, 7.561, 15.815], [1.741, 3.252, 21.615], [1.741, 10.254, 21.614], [8.104, 5.002, 21.899], [10.884, 1.57, 19.577], [2.853, 1.503, 21.903], [9.623, 6.868, 19.305], [2.697, 6.769, 18.076], [8.103, 8.502, 21.899], [4.59, 10.204, 19.262], [10.652, 7.347, 17.495], [3.15, 1.47, 19.728], [4.269, 10.253, 21.419], [5.517, 6.751, 23.002], [6.99, 6.751, 21.612], [4.27, 6.754, 21.418], [3.244, 10.272, 17.746], [8.412, 10.223, 17.726], [1.412, 8.502, 23.426], [5.587, 5.073, 19.479], [8.35, 1.529, 19.674], [9.774, 3.265, 19.306], [3.151, 3.296, 17.904], [8.335, 4.843, 19.773], [1.412, 1.501, 23.426], [5.935, 3.128, 17.847], [6.662, 5.0, 23.424], [5.896, 10.307, 17.53], [10.868, 8.529, 19.678], [4.908, 0.546, 14.394], [10.597, 2.212, 14.873], [8.991, 4.676, 12.132], [8.415, 3.342, 13.602], [10.762, 7.031, 15.522], [2.433, 1.55, 16.102], [7.166, 8.568, 17.75], [4.033, 8.436, 14.155], [0.68, 10.336, 17.807], [2.306, 8.317, 12.838], [2.343, 6.644, 11.814], [3.102, 4.966, 19.782], [4.386, 5.58, 14.473], [7.159, 4.789, 16.095], [5.492, 9.443, 13.318], [9.124, 3.35, 15.584], [0.687, 1.707, 12.278], [5.041, 6.55, 17.231], [7.625, 1.874, 15.82], [3.133, 1.507, 11.419], [9.437, 0.368, 13.61], [3.467, 6.71, 15.835], [10.803, 5.137, 19.316], [6.703, 1.661, 14.149]]}, "run_times": ["melt and quench of 2 cells with the learned potential PET-MAD, 64 runs (168 atoms): 4,384 to 7,392 s each on 4 vCPUs (AMD EPYC).", "r²SCAN relaxation, 128 runs (168 atoms): 112 to 1,447 s each on 16 vCPUs (AMD EPYC, Intel Xeon).", "HSE06 single point, 4 runs (168 atoms): 461 to 690 s each on 16 vCPUs (AMD EPYC, Intel Xeon)."]}